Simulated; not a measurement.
{"formula": "LiGaSi2O6", "space_group": "C2/c", "property": "point defect", "of": {"defect": "F on O's site", "site": ["O", "8f", 0.133, 0.2616, 0.6707]}, "method": {"name": "HSE06 supercell at one k-point, with the atoms held where r²SCAN left them after a search in PBEsol, and corrected for its size", "program": "VASP 6.6.1, with our DFT code for the band gap and the permittivities, and pydefect 0.10.1 for the correction"}, "notes": ["Only the nearest neighbours are listed, so longer bonds may be left out.", "The remaining notes are on the crystal's structure and ground state.", "The gap in r²SCAN is typically 20 to 30% too narrow, by our tests."], "caution": "Some of these results are doubtful; see the notes after them.", "values": {"host_band_gap_eV": 6.51, "stable_charges": [1, -1], "transition_levels": [{"charges": "+1/-1", "above_valence_band_eV": 5.37, "below_conduction_band_eV": 1.14}]}, "structure": {"cell": {"a": 9.563, "b": 8.594, "c": 5.274, "beta": 110.34}, "sites": [["Li", "4e", 0, 0.243, 0.25], ["Ga", "4e", 0, 0.5987, 0.25], ["Si", "8f", 0.2026, 0.0912, 0.7383], ["O", "8f", 0.114, 0.4159, 0.1444], ["O", "8f", 0.133, 0.2616, 0.6707], ["O", "8f", 0.1432, -0.0034, 0.4537]], "relaxed_in": "r²SCAN", "starting_structure": "a measured one from the Crystallography Open Database"}, "ground_state": {"method": "r²SCAN", "program": "our DFT code", "energy_above_hull_meV_per_atom": 13, "magnetic_order": "none"}, "notes_on_the_results": {"notes": ["The perfect crystal gains by a distortion that a defect or a carrier set off in another calculation, so it is probably unstable at 0 K, and these numbers are for the undistorted form.", "Charges from +1 to −1 were calculated, in a supercell of 80 atoms whose images lie 9.6 Å apart. There, at one mean-value k-point, away from Γ, VASP relaxed 14 defect structures with PBEsol, and then, with r²SCAN, the best at each charge that the defect held. A relaxation stops, often at its first step in the second functional, once it is predicted to gain under 4 meV more in the first or 8 meV in the second, and that gain is counted. One that runs out of steps may have up to 50 meV left. The size correction (after Kumagai and Oba) uses a static permittivity of 7.3 to 9.6 by axis. Of three sites it is on the one that is lowest at a charge of +1, by 0.53 and 1.06 eV in PBEsol. Its other charges were started only there, and on another site its levels may differ.", "VASP then ran HSE06 on three of the defect's structures and on the perfect cell, with the atoms held. Those are the states that were stable in r²SCAN or might become so, and the hybrid hasn't tested any other charge. The valence-band top is the perfect cell's highest level, moved by r²SCAN's step from its k-point to the true top, and the gap of 6.5 eV is HSE06's by our DFT code.", "As the Fermi level rises through the gap, the defect's charge goes from +1 to −1. (+1/−1) lies 5.37 eV above the valence-band top and 1.14 eV below the conduction-band bottom. It takes more than one electron at once (negative U), and there the charge 0 lies 0.52 eV higher.", "Counting from the valence-band top, the study from r²SCAN's energies, in the same gap, has (+1/0) at 5.15 eV; (0/−1) unsettled at 5.54 eV. That study's energy at a charge of 0 isn't plain r²SCAN's, whose self-interaction tends to spread a carrier. The trapped electron's energy is taken from its orbital, as calculated in the same structure without that carrier.", "At a charge of +1, it has 1 Si at 1.65 Å, where O had 1 Si at 1.60 Å and 1 Ga at 1.90 Å (of which 1 Ga is now 2.21 Å away). At a charge of −1, it has 1 Si at 1.75 Å and 1 Li at 1.97 Å, where O had 1 Si at 1.60 Å and 1 Ga at 1.90 Å (of which 1 Ga is now 2.66 Å away), and lies 1.5 Å off the site.", "With self-interaction taken out, the study in r²SCAN traps an electron 1.36 eV from the conduction-band bottom, at a charge of 0. Methods can differ by half an eV or more on such a carrier, even on one structure.", "HSE06 often makes so wide a gap too narrow, by a few tenths of an eV or, in the widest, by over 2 eV, so levels may lie further from one edge or both than is given, and one just inside the true gap may be missed.", "Another form of this crystal is 1 meV per atom lower, so this one may be unstable to a distortion that this supercell can't hold."], "on_the_method": {"known_error": "Twenty donors' levels were 0.13 eV from measured ones on average, but the eight deeper than 0.1 eV were 0.3 off and the worst 1.2."}}, "run_times": {"this_property": ["Our DFT code, r²SCAN single point (20 atoms, 48 k-points): 9 s on 4 vCPUs (AMD EPYC).", "Our DFT code, HSE06 single point with band energies (20 atoms, 30 k-points, bands at 1 k-point): 46 s on 16 vCPUs (AMD EPYC).", "Our DFT code, r²SCAN single point with band energies (20 atoms, 96 k-points, bands at 4 k-points): 13 s on 4 vCPUs (AMD EPYC).", "Our DFT code, r²SCAN DFPT Γ-point phonons, permittivity and Born charges with their ground state (20 atoms, 48 k-points, further k-points of its own for the field's response): 27 s on 16 vCPUs (AMD EPYC).", "pydefect, finite-size charge corrections, 18 runs: 2 to 4 s each on 4 vCPUs (AMD EPYC), summing to 38 s.", "Its runs, timed or not, include those on the perfect crystal, and the semilocal search for the defect's structures."]}}